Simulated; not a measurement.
{"film": "amorphous InGaZnO₄ of low density (5.53 g/cm³)", "defect": "an oxygen vacancy", "method": "Plane-wave PAW DFT in VASP 6.6.1, with the potentials In_d, Ga_d_GW, Zn, O and H, at 450 eV, in a periodic amorphous cell of about 72 metal atoms, made self-consistent at the one k-point (¼, ¼, ¼). Each run begins with a rough one in PBEsol, which in a charged cell gives a BRMIX warning, as it starts from neutral atoms. Every run is a single point at a structure that r²SCAN relaxed in our DFT code, in a cell that a learned potential had quenched. A defect's structure is a minimum from a search about one site. It needn't be the lowest there, nor its charge the stable one. The cell has one defect for about 100 O, and a uniform background cancels any charge. Its O are matched to the perfect film's by the least movement, which also names any vacant site, and a distance from the defect is from the nearest of that site and its H. r²SCAN and LAK are meta-GGAs, and HSE06 is a screened hybrid. A shift is a core electron's binding energy, as XPS sees it, less its element's mean in the perfect cell. An initial-state shift has no hole, and is that of the depth of r²SCAN's 1s level, for the metals too. A shift with the hole comes from the cost in total energy of taking an electron from one atom's O 1s, In 3d, Ga 2p or Zn 2p shell and out of the cell, while the valence electrons relax, without spin, and the atoms and the other core electrons are held. That cost less the 1s level's depth is set against its mean over eight O, or two atoms of that metal, drawn at random from the perfect cell, and the difference is added to the initial-state shift. A defect's cell is aligned with the perfect one on the levels of the half of the atoms that lie furthest from the defect. The atoms described are any hydroxyl's O, the nearest metal to any H on metal and, where electrons are trapped, the nearby metal or pair of metals whose spheres gain most s electrons in r²SCAN. Beside an H, those must also match the metals that hold the electrons in our DFT code. If that leaves no O or no metal, the most changed one is added, which is that within 4 Å whose 1s level the defect moves most, up or down. In, Ga and Zn count as bonded to O within 2.65, 2.35 and 2.5 Å, and to H within 2.45, 2.2 and 2.25, and H to O within 1.3.", "film's_making": "The film is modelled by 8 cubic, periodic and stoichiometric cells of 168 atoms, with no surface and no hydrogen of their own. A learned potential cooled each from a melt, at 10 K/ps from 1,900 to 700 K, in a swollen box that it then released, which left it less dense, with wider voids. r²SCAN relaxed the cells to zero pressure, though a cube keeps a shear stress of about 1 GPa, and aged them: it put a vacancy (neutral, and +2) or a proton at each O, or a hydride beside each metal atom, relaxed, undid that and relaxed again, and kept any form that was over 0.04 eV lower with no O–O or metal–metal bond. A wider search can still find lower ones. A sputtered or ALD film isn't made so, and its structure may differ.", "known_errors": "An initial-state shift can have the wrong sign beside a defect: in our first 450 or so defects, r²SCAN's hole added 0.4 to 1.0 eV at a hydroxyl, and took 0.3 to 1.0 eV from a metal with trapped electrons, 0.2 ± 0.1 from a hydride's metal and 0.1 ± 0.2 from an O beside a vacancy. Beside a charged defect that was alone, with no free carriers, the shifts would be roughly 0.2 eV higher for each positive charge and lower for each negative one, which can be 100% of them, and that isn't added. The few drawn atoms leave the zero of the shifts with a hole unsure by about 0.04 eV, or 8% of a shift of 0.5 eV. In five defects' cells, a cutoff of 600 eV or four k-points moved r²SCAN's shifts by at most 0.01 eV, or 2% of their mean size. Between gases, such shifts were within about 5% of those of PySCF with all electrons, though each metal had only two or three gases. No larger cell was tried, and no second code has repeated a film.", "lab_check": "Against hydroxyls' measured O 1s shifts in eight crystalline hydroxides and oxyhydroxides, r²SCAN's were 14% (0.16 eV) off on average, mostly too small, which passes our bar of 25%. LAK's and HSE06's were 12% off. In amorphous InGaZnO₄, ZnGa₂O₄ and ZnAl₂O₄, seven separations of O 1s from a metal's line, less the same in that metal's own oxide, were 92% (0.23 eV) off in r²SCAN, which misses that bar, though the sources themselves scatter by 0.1 to 0.3 eV. The shifts of metal–metal bonds in GaSe and InSe had the right sign and were 33% too small, but are too few for a test. No shift at a vacancy or a hydride was checked.", "series": "XPS shifts: oxygen vacancies in amorphous InGaZnO₄ of low density (5.53 g/cm³)", "cell": {"name": "cell 2, site 81", "atoms_with_no_defect": "In24 Ga24 Zn24 O96", "side_Å": 12.94, "film's_density_g/cm³": 5.53}, "charge": "0", "metals_about_the_vacant_site_in_the_perfect_film": "In2Ga", "atoms_within_4_Å_of_the_defect_or_described_below,_by_their_numbers_in_this_cell,_xyz_in_Å": "the vacant site: 0.00 0.00 0.00; In 6: -0.30 0.63 -1.38; In 15: -1.48 -1.38 0.06; O 129: 1.65 -0.04 1.94; O 91: 1.61 -2.23 -0.53; O 136: -1.53 2.24 -0.77; Ga 35: 1.15 1.76 2.00; O 86: 1.27 1.90 -1.91; O 123: -2.64 -0.21 1.45; Ga 39: 0.90 -2.12 -2.24; O 77: -0.67 1.97 2.46; In 3: 2.94 -1.18 0.71; Zn 62: -1.55 0.13 2.89; O 122: 0.78 -0.58 -3.22; O 151: -2.24 0.24 -2.52; O 93: -0.87 -2.59 -2.00; O 163: 1.47 3.03 0.71; O 94: -0.98 -3.13 1.21; Zn 67: 0.80 -3.71 0.33; In 14: -1.88 3.21 1.07; Ga 41: -3.19 1.80 -1.46", "atoms": [{"line": "O 1s of atom 163", "is": "the most changed O within 4 Å", "neighbours_(and_how_many_O_each_metal_has)": "Ga at 1.84 Å (4 O), Ga at 1.85 Å (4 O), Zn at 2.05 Å (5 O)", "from_the_defect_Å": 3.44, "in_the_perfect_film": "Ga at 1.82 Å (4 O), Ga at 1.86 Å (5 O), Zn at 2.07 Å (5 O)", "moved_from_there_Å": 0.32, "initial-state_shift_in_r²SCAN_eV": -0.17, "of_which_the_change_from_the_perfect_film_eV": 0.33, "shift_with_the_hole_eV": {"r²SCAN": -0.07, "LAK": -0.07, "HSE06": -0.08}}, {"line": "In 3d of atom 6", "is": "a metal with a share of the trapped electrons", "neighbours": "O at 2.08, 2.12, 2.29 and 2.45 Å; nearest metal In at 2.75 Å", "from_the_defect_Å": 1.55, "in_the_perfect_film": "O at 2.06, 2.11, 2.11, 2.17, 2.26 and 2.60 Å; nearest metal Ga at 3.02 Å", "moved_from_there_Å": 0.55, "s_electrons_gained_in_r²SCAN": 0.14, "initial-state_shift_in_r²SCAN_eV": 0.26, "of_which_the_change_from_the_perfect_film_eV": 0.44, "shift_with_the_hole_eV": {"r²SCAN": -0.27, "LAK": -0.31, "HSE06": -0.3}}, {"line": "In 3d of atom 15", "is": "a metal with a share of the trapped electrons", "neighbours": "O at 2.15, 2.15, 2.15 and 2.47 Å; nearest metal In at 2.75 Å", "from_the_defect_Å": 2.03, "in_the_perfect_film": "O at 2.06, 2.10, 2.11, 2.17 and 2.23 Å; nearest metal Zn at 3.05 Å", "moved_from_there_Å": 0.24, "s_electrons_gained_in_r²SCAN": 0.12, "initial-state_shift_in_r²SCAN_eV": 0.33, "of_which_the_change_from_the_perfect_film_eV": 0.05, "shift_with_the_hole_eV": {"r²SCAN": -0.19, "LAK": -0.22, "HSE06": -0.23}}], "other_atoms_within_4_Å": {"columns": "the atom (and its neighbours), its distance from the defect in Å, its initial-state shift in r²SCAN, and the change in that from the perfect film, in eV", "rows": ["O 129 (InGaZn, was InGaZn2) 2.55 0.18 -0.01", "O 91 (InGaZn, was InGaZn2) 2.80 0.19 0.04", "O 136 (In2Ga) 2.82 -0.47 -0.02", "Ga 35 (4 O) 2.90 0.11 0.14", "O 86 (In2Ga) 2.98 -0.23 0.16", "O 123 (In2Zn) 3.02 -0.28 -0.28", "Ga 39 (4 O) 3.21 -0.15 -0.10", "O 77 (InGaZn2) 3.22 0.51 0.01", "In 3 (5 O) 3.25 0.12 0.07", "Zn 62 (4 O) 3.28 0.55 0.01", "O 122 (In2GaZn, was InGaZn) 3.36 -0.09 -0.16", "O 151 (In2Ga2) 3.39 -0.12 -0.25", "O 93 (InGaZn2) 3.39 -0.15 -0.08", "O 94 (In2GaZn) 3.50 0.41 -0.09", "Zn 67 (4 O, was 5 O) 3.81 0.32 0.38", "In 14 (5 O) 3.87 0.04 0.05", "Ga 41 (5 O) 3.94 -0.29 -0.08"]}, "initial-state_shifts_in_r²SCAN_of_the_cell's_95_O": {"mean_change_from_the_perfect_film_of_the_11_within_4_Å_eV": -0.03, "greatest_eV": {"here": 0.64, "at_the_same_sites_in_the_perfect_film": 0.8}, "number_over_+0.8_eV": {"here": 0, "at_the_same_sites_in_the_perfect_film": 1}}, "mean_seconds_for_one_hole_on_16_vCPUs,_with_the_last_two_starting_from_r²SCAN's_orbitals": {"the start in PBEsol": 253, "r²SCAN": 450, "LAK": 535, "HSE06": 2720}, "run_times": ["r²SCAN ground state, with core levels and field gradients, in VASP, 2 runs (167 to 168 atoms): 882 to 1,280 s each on 16 vCPUs (AMD EPYC, Intel Xeon).", "single points with a core hole in r²SCAN, then LAK, then HSE06, in VASP, 3 runs (167 atoms): 3,861 to 4,097 s each on 16 vCPUs (AMD EPYC).", "LAK ground state, with core levels and field gradients, in VASP (167 atoms): 638 s on 16 vCPUs (Intel Xeon).", "HSE06 ground state, with core levels and field gradients, in VASP (167 atoms): 1,972 s on 16 vCPUs (Intel Xeon)."]}